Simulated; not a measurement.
{"series": "Capture at the (+1/0) level of Hf on a cation's site, in several hosts", "what_changes": "the host", "about": "These values are gathered from the members' own records, and the series may have further members that aren't given here. A pair of members is compared in the methods that have both. The methods disagree on it if two put it in opposite orders, each by more than any stated margin, and it's otherwise too close to tell if one is within that margin. Signs are counted likewise. A percentage is null where the mean size is within the margin. Agreement between methods doesn't show that they're right.", "quantities": [{"quantity": "the level above the valence band, in eV", "methods_and_checks": ["DFT, in supercells of 120 to 224 sites, with the screened hybrid HSE06, r²SCAN with 1/ε∞ of exact exchange (DD-r²SCAN), the middle-range hybrid HISS and plain r²SCAN. Each has its own band edges and its own curves, along the line between the two charges' minima. A small v is a vacancy. HSE06's levels passed their lab check, missing 55 measured ones, mostly in Si, Ge and GaN, by 0.13 eV on average (10% of the gap), while HISS's and r²SCAN's failed it. HSE06's differences within a host missed by 0.14 eV, nearly their own mean size, its only three in oxides were about 0.4 eV too shallow, and no gate oxide or silicon nitride was checked."], "members": [{"member": "Hf_Ga in zinc-blende GaAs", "note": "It's outside the gap in r²SCAN.", "HSE06": 1.28, "DD-r²SCAN": 1.28, "HISS": 1.42, "r²SCAN": 1.08}, {"member": "Hf_Ga in zinc-blende GaP", "HSE06": 1.55, "DD-r²SCAN": 1.55, "HISS": 1.74, "r²SCAN": 1.27}, {"member": "Hf_La in hexagonal La₂O₃", "note": "Its own record has further notes. The carrier lies on a few of the host's atoms, with much of it far from the defect. So this is probably the host's own polaron, held at most by the defect's charge and strain.", "HSE06": 4.69, "DD-r²SCAN": 5.2, "HISS": 5.35, "r²SCAN": 3.93}, {"member": "Hf_Ge in quartz-type GeO₂", "HSE06": 0.21, "DD-r²SCAN": 1.44, "HISS": 0.81}, {"member": "Hf_Al in wurtzite AlN", "note": "Its own record has further notes.", "HSE06": 4.94, "DD-r²SCAN": 5.43, "HISS": 5.48, "r²SCAN": 4.34}, {"member": "Hf_Y in bixbyite Y₂O₃", "note": "It lies on site 1 of Y's 2 kinds (6 O at a mean 2.28 Å in the crystal). Its own record has further notes.", "HSE06": 5.16, "DD-r²SCAN": 5.89, "HISS": 5.86, "r²SCAN": 4.37}, {"member": "Hf_Mg in rock-salt MgO", "HSE06": 6.36, "DD-r²SCAN": 7.51, "HISS": 7.11, "r²SCAN": 5.52}, {"member": "Hf_Al in θ-Al₂O₃", "note": "It lies on site 2 of Al's 2 kinds (6 O at a mean 1.93 Å in the crystal).", "HSE06": 5.66, "DD-r²SCAN": 6.85, "HISS": 6.45, "r²SCAN": 4.76}, {"member": "Hf_Al in α-Al₂O₃", "HSE06": 6.78, "DD-r²SCAN": 7.79, "HISS": 7.44, "r²SCAN": 5.95}], "agreement": {"margin": 0.03, "all methods": {"on_each_member's_sign": {"agree": 9, "disagree": 0}, "on_each_pair's_order": {"agree": 34, "disagree": 1, "too_close_to_tell": 1}}, "DD-r²SCAN against HSE06": {"on_each_member's_sign": {"agree": 9, "disagree": 0}, "on_each_pair's_order": {"agree": 35, "disagree": 1}, "mean_difference": 0.701, "mean_absolute_difference_as_percent_of_the_mean_size": 17.2, "mean_absolute_difference_in_changes_between_members_as_percent_of_their_mean_size": 20.5}, "HISS against HSE06": {"on_each_member's_sign": {"agree": 9, "disagree": 0}, "on_each_pair's_order": {"agree": 36, "disagree": 0}, "mean_difference": 0.559, "mean_absolute_difference_as_percent_of_the_mean_size": 13.7, "mean_absolute_difference_in_changes_between_members_as_percent_of_their_mean_size": 9.3}, "r²SCAN against HSE06": {"on_each_member's_sign": {"agree": 8, "disagree": 0}, "on_each_pair's_order": {"agree": 27, "disagree": 0, "too_close_to_tell": 1}, "mean_difference": -0.65, "mean_absolute_difference_as_percent_of_the_mean_size": 14.3, "mean_absolute_difference_in_changes_between_members_as_percent_of_their_mean_size": 12.8}}}, {"quantity": "the mean of the two charges' relaxation energies, in eV", "methods_and_checks": ["DFT, in supercells of 120 to 224 sites, with the screened hybrid HSE06, r²SCAN with 1/ε∞ of exact exchange (DD-r²SCAN), the middle-range hybrid HISS and plain r²SCAN. Each has its own band edges and its own curves, along the line between the two charges' minima. A small v is a vacancy. These missed their lab check: 20 in HSE06, mostly in GaN, were too large by 0.17 eV on average (53% of their mean), as an offset and not a factor, though changes within a host were good to 28%."], "members": [{"member": "Hf_Ga in zinc-blende GaAs"}, {"member": "Hf_Ga in zinc-blende GaP", "HISS": 0.1}, {"member": "Hf_La in hexagonal La₂O₃", "note": "Its own record has further notes. The carrier lies on a few of the host's atoms, with much of it far from the defect. So this is probably the host's own polaron, held at most by the defect's charge and strain. HSE06's, DD-r²SCAN's, HISS's and r²SCAN's rest on an extended curve.", "HSE06": 0.96, "DD-r²SCAN": 1.02, "HISS": 1.02, "r²SCAN": 0.8}, {"member": "Hf_Ge in quartz-type GeO₂", "note": "HSE06's and HISS's rest on an extended curve.", "HSE06": 1.16, "DD-r²SCAN": 1.46, "HISS": 1.47}, {"member": "Hf_Al in wurtzite AlN", "note": "Its own record has further notes.", "HSE06": 0.89, "DD-r²SCAN": 1.02, "HISS": 1.0, "r²SCAN": 0.94}, {"member": "Hf_Y in bixbyite Y₂O₃", "note": "It lies on site 1 of Y's 2 kinds (6 O at a mean 2.28 Å in the crystal). Its own record has further notes. HSE06's, DD-r²SCAN's, HISS's and r²SCAN's rest on an extended curve.", "HSE06": 1.26, "DD-r²SCAN": 1.29, "r²SCAN": 1.15}, {"member": "Hf_Mg in rock-salt MgO", "note": "HSE06's, HISS's and r²SCAN's rest on an extended curve.", "HSE06": 1.25, "DD-r²SCAN": 1.32, "r²SCAN": 1.19}, {"member": "Hf_Al in θ-Al₂O₃", "note": "It lies on site 2 of Al's 2 kinds (6 O at a mean 1.93 Å in the crystal). HSE06's and r²SCAN's rest on an extended curve.", "HSE06": 1.55, "DD-r²SCAN": 1.54, "HISS": 1.48, "r²SCAN": 1.55}, {"member": "Hf_Al in α-Al₂O₃", "HSE06": 1.11, "DD-r²SCAN": 1.16, "HISS": 1.16, "r²SCAN": 1.09}]}, {"quantity": "the classical barrier to capturing an electron, in eV, where the level is in the gap and the curves give one under 2.5", "methods_and_checks": ["DFT, in supercells of 120 to 224 sites, with the screened hybrid HSE06, r²SCAN with 1/ε∞ of exact exchange (DD-r²SCAN), the middle-range hybrid HISS and plain r²SCAN. Each has its own band edges and its own curves, along the line between the two charges' minima. A small v is a vacancy. These missed their lab check: half of 16 in HSE06 were 0.12 to 2.3 eV where the measured activation energy is under 0.09, so a high one doesn't show that the real capture is slow."], "members": [{"member": "Hf_Ga in zinc-blende GaAs", "HSE06": 0.0, "DD-r²SCAN": 0.0}, {"member": "Hf_Ga in zinc-blende GaP", "note": "HSE06's, DD-r²SCAN's, HISS's and r²SCAN's rest on an extended curve."}, {"member": "Hf_La in hexagonal La₂O₃", "note": "Its own record has further notes. The carrier lies on a few of the host's atoms, with much of it far from the defect. So this is probably the host's own polaron, held at most by the defect's charge and strain. HSE06's, DD-r²SCAN's, HISS's and r²SCAN's rest on an extended curve.", "HSE06": 0.04, "DD-r²SCAN": 0.0, "HISS": 0.05}, {"member": "Hf_Ge in quartz-type GeO₂"}, {"member": "Hf_Al in wurtzite AlN", "note": "Its own record has further notes. HSE06's, DD-r²SCAN's and HISS's rest on an extended curve.", "HSE06": 0.01, "DD-r²SCAN": 0.06, "HISS": 0.02, "r²SCAN": 0.03}, {"member": "Hf_Y in bixbyite Y₂O₃", "note": "It lies on site 1 of Y's 2 kinds (6 O at a mean 2.28 Å in the crystal). Its own record has further notes. HSE06's, DD-r²SCAN's, HISS's and r²SCAN's rest on an extended curve.", "DD-r²SCAN": 0.02}, {"member": "Hf_Mg in rock-salt MgO", "note": "HSE06's, HISS's and r²SCAN's rest on an extended curve.", "DD-r²SCAN": 0.01}, {"member": "Hf_Al in θ-Al₂O₃", "note": "It lies on site 2 of Al's 2 kinds (6 O at a mean 1.93 Å in the crystal). HSE06's and r²SCAN's rest on an extended curve.", "HSE06": 0.04, "DD-r²SCAN": 0.05, "HISS": 0.0}, {"member": "Hf_Al in α-Al₂O₃", "note": "HSE06's, DD-r²SCAN's and r²SCAN's rest on an extended curve.", "HSE06": 0.01, "r²SCAN": 0.0}]}, {"quantity": "the classical barrier to capturing a hole, in eV, where the level is in the gap and the curves give one under 2.5", "methods_and_checks": ["DFT, in supercells of 120 to 224 sites, with the screened hybrid HSE06, r²SCAN with 1/ε∞ of exact exchange (DD-r²SCAN), the middle-range hybrid HISS and plain r²SCAN. Each has its own band edges and its own curves, along the line between the two charges' minima. A small v is a vacancy. These missed their lab check: half of 16 in HSE06 were 0.12 to 2.3 eV where the measured activation energy is under 0.09, so a high one doesn't show that the real capture is slow."], "members": [{"member": "Hf_Ga in zinc-blende GaAs", "note": "HSE06's is over 2.5."}, {"member": "Hf_Ga in zinc-blende GaP", "note": "HSE06's is over 2.5."}, {"member": "Hf_La in hexagonal La₂O₃", "note": "Its own record has further notes. The carrier lies on a few of the host's atoms, with much of it far from the defect. So this is probably the host's own polaron, held at most by the defect's charge and strain. HSE06's is over 2.5."}, {"member": "Hf_Ge in quartz-type GeO₂", "note": "HSE06's, DD-r²SCAN's and HISS's rest on an extended curve.", "DD-r²SCAN": 0.0, "HISS": 0.06}, {"member": "Hf_Al in wurtzite AlN", "note": "Its own record has further notes. HSE06's is over 2.5."}, {"member": "Hf_Y in bixbyite Y₂O₃", "note": "It lies on site 1 of Y's 2 kinds (6 O at a mean 2.28 Å in the crystal). Its own record has further notes. HSE06's is over 2.5."}, {"member": "Hf_Mg in rock-salt MgO", "note": "HSE06's is over 2.5."}, {"member": "Hf_Al in θ-Al₂O₃", "note": "It lies on site 2 of Al's 2 kinds (6 O at a mean 1.93 Å in the crystal)."}, {"member": "Hf_Al in α-Al₂O₃", "note": "HSE06's is over 2.5."}]}]}